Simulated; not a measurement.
{"formula": "Ag2SnTe2Se", "space_group": "Cmc2_1", "property": "effective masses", "method": {"name": "r²SCAN+rVV10 without spin–orbit coupling or phonons, as the bare bands' conductivity masses, averaged over each edge's carriers at 300 K", "program": "The DFT code and BoltzTraP2 26.3.1"}, "notes": ["A carrier's mass is the harmonic mean over directions.", "The distance to the next band is the least at one k-point, among the states within 0.1 eV of the edge.", "Spin–orbit coupling on its heavy atoms can change the masses markedly.", "Coordinates of k are in the reciprocal axes of the conventional cell.", "The remaining notes are on the crystal's structure and ground state.", "The ground state's two gaps alone don't show whether spin–orbit coupling has inverted the bands.", "r²SCAN+rVV10 puts Cu's and Ag's filled d levels too high, so such a compound's gap is typically 0.6 to 1.1 eV too narrow, and can close."], "caution": "Some of these results are doubtful; see the notes after them.", "structure": {"cell": {"a": 13.449, "b": 7.629, "c": 7.246}, "sites": [["Ag", "8b", 0.1559, 0.1683, 0], ["Sn", "4a", 0, 0.3402, 0.494], ["Te", "8b", 0.1681, 0.1746, 0.379], ["Se", "4a", 0, 0.3385, 0.8631]], "relaxed_in": "r²SCAN+rVV10", "starting_structure": "a calculated one from the Alexandria database"}, "values": {"electron_mass_mₑ": 0.072, "electron_masses_by_direction_mₑ": {"along c": 0.051, "along b": 0.076, "along a": 0.11}, "electron_density_of_states_mass_mₑ": 0.065, "effective_density_of_conduction_states_at_300_K_per_cm3": 4.2e+17, "conduction_bottom_at": "Γ", "distance_to_the_next_conduction_band_eV": 0.71, "hole_mass_mₑ": 1.2, "hole_masses_by_direction_mₑ": {"along c": 0.95, "along b": 1.1, "along a": 1.7}, "hole_density_of_states_mass_mₑ": 2.1, "effective_density_of_valence_states_at_300_K_per_cm3": 7.5e+19, "valence_top_at": "near k = (1, 0.2, 0)", "distance_to_the_next_valence_band_eV": 0.05}, "ground_state": {"method": "r²SCAN+rVV10", "program": "dft", "energy_above_hull_meV_per_atom": 58, "magnetic_order": "none"}, "notes_on_the_results": {"notes": ["HSE06 puts the valence top at Γ, so the holes' masses may differ from these.", "Spin–orbit coupling may invert these bands, which would make these masses false.", "The gap of these bands, 0.17 eV, is well under HSE06's with spin–orbit coupling, 0.37, so a light band's mass is probably too light."], "on_the_method": {"known_error": "These bands' gap is far from HSE06's, which our tests don't cover, and a light band's mass can then be off by a factor of two or more."}}, "run_times": {"this_property": ["r²SCAN+rVV10 single point with band energies, 6 runs (12 atoms, 72 k-points): from 15 s (bands at 36 k-points) to 71 s (bands at 320 k-points) on 16 vCPUs (AMD EPYC), summing to 3.9 min.", "r²SCAN+rVV10 single point with band energies (12 atoms, 72 k-points, bands at 1 k-point): 23 s on 4 vCPUs (AMD EPYC).", "BoltzTraP2, band interpolation and Boltzmann transport (12 atoms, 5 bands, 518 irreducible k-points): 11 s on 4 vCPUs (AMD EPYC).", "Together these used 65 vCPU-minutes."]}}